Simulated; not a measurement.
{"series": "Capture at the (0/-1) level of interstitial Fe, in several hosts", "what_changes": "the host", "about": "These values are gathered from the members' own records, and the series may have further members that aren't given here. A pair of members is compared in the methods that have both. The methods disagree on it if two put it in opposite orders, each by more than any stated margin, and it's otherwise too close to tell if one is within that margin. Signs are counted likewise. A percentage is null where the mean size is within the margin. Agreement between methods doesn't show that they're right.", "quantities": [{"quantity": "the level above the valence band, in eV", "methods_and_checks": ["DFT, in supercells of 120 to 224 sites, with the screened hybrid HSE06, r²SCAN with 1/ε∞ of exact exchange (DD-r²SCAN), the middle-range hybrid HISS and plain r²SCAN. Each has its own band edges and its own curves, along the line between the two charges' minima. A small v is a vacancy. HSE06's levels passed their lab check, missing 55 measured ones, mostly in Si, Ge and GaN, by 0.13 eV on average (10% of the gap), while HISS's and r²SCAN's failed it. HSE06's differences within a host missed by 0.14 eV, nearly their own mean size, its only three in oxides were about 0.4 eV too shallow, and no gate oxide or silicon nitride was checked."], "members": [{"member": "Fe_i in 4H-SiC", "HSE06": 2.63, "DD-r²SCAN": 2.8, "HISS": 3.15, "r²SCAN": 2.01}, {"member": "Fe_i in monoclinic HfO₂", "note": "Its own record has further notes.", "HSE06": 5.12, "DD-r²SCAN": 5.78, "HISS": 6.0, "r²SCAN": 3.97}, {"member": "Fe_i in α-quartz SiO₂", "note": "Its own record has further notes.", "HSE06": 6.61, "HISS": 7.47, "r²SCAN": 5.49}], "agreement": {"margin": 0.03, "all methods": {"on_each_member's_sign": {"agree": 3, "disagree": 0}, "on_each_pair's_order": {"agree": 3, "disagree": 0}}, "HISS against HSE06": {"on_each_member's_sign": {"agree": 3, "disagree": 0}, "on_each_pair's_order": {"agree": 3, "disagree": 0}, "mean_difference": 0.753, "mean_absolute_difference_as_percent_of_the_mean_size": 15.7, "mean_absolute_difference_in_changes_between_members_as_percent_of_their_mean_size": 9.0}, "r²SCAN against HSE06": {"on_each_member's_sign": {"agree": 3, "disagree": 0}, "on_each_pair's_order": {"agree": 3, "disagree": 0}, "mean_difference": -0.963, "mean_absolute_difference_as_percent_of_the_mean_size": 20.1, "mean_absolute_difference_in_changes_between_members_as_percent_of_their_mean_size": 13.3}, "DD-r²SCAN against HSE06": {"on_each_member's_sign": {"agree": 2, "disagree": 0}, "on_each_pair's_order": {"agree": 1, "disagree": 0}, "mean_difference": 0.415, "mean_absolute_difference_as_percent_of_the_mean_size": 10.7, "mean_absolute_difference_in_changes_between_members_as_percent_of_their_mean_size": 19.7}}}, {"quantity": "the mean of the two charges' relaxation energies, in eV", "methods_and_checks": ["DFT, in supercells of 120 to 224 sites, with the screened hybrid HSE06, r²SCAN with 1/ε∞ of exact exchange (DD-r²SCAN), the middle-range hybrid HISS and plain r²SCAN. Each has its own band edges and its own curves, along the line between the two charges' minima. A small v is a vacancy. These missed their lab check: 20 in HSE06, mostly in GaN, were too large by 0.17 eV on average (53% of their mean), as an offset and not a factor, though changes within a host were good to 28%."], "members": [{"member": "Fe_i in 4H-SiC", "HSE06": 0.44, "DD-r²SCAN": 0.43, "HISS": 0.48, "r²SCAN": 0.38}, {"member": "Fe_i in monoclinic HfO₂", "note": "Its own record has further notes. r²SCAN's rests on an extended curve.", "HSE06": 0.92, "DD-r²SCAN": 0.97, "HISS": 0.87, "r²SCAN": 0.96}, {"member": "Fe_i in α-quartz SiO₂", "note": "Its own record has further notes.", "HSE06": 1.32, "HISS": 1.27, "r²SCAN": 1.31}], "agreement": {"margin": 0.03, "all methods": {"on_each_member's_sign": {"agree": 3, "disagree": 0}, "on_each_pair's_order": {"agree": 3, "disagree": 0}}, "HISS against HSE06": {"on_each_member's_sign": {"agree": 3, "disagree": 0}, "on_each_pair's_order": {"agree": 3, "disagree": 0}, "mean_difference": -0.02, "mean_absolute_difference_as_percent_of_the_mean_size": 5.2, "mean_absolute_difference_in_changes_between_members_as_percent_of_their_mean_size": 10.2}, "r²SCAN against HSE06": {"on_each_member's_sign": {"agree": 3, "disagree": 0}, "on_each_pair's_order": {"agree": 3, "disagree": 0}, "mean_difference": -0.01, "mean_absolute_difference_as_percent_of_the_mean_size": 4.1, "mean_absolute_difference_in_changes_between_members_as_percent_of_their_mean_size": 11.4}, "DD-r²SCAN against HSE06": {"on_each_member's_sign": {"agree": 2, "disagree": 0}, "on_each_pair's_order": {"agree": 1, "disagree": 0}, "mean_difference": 0.02, "mean_absolute_difference_as_percent_of_the_mean_size": 4.4, "mean_absolute_difference_in_changes_between_members_as_percent_of_their_mean_size": 12.5}}}, {"quantity": "the classical barrier to capturing an electron, in eV, where the level is in the gap and the curves give one under 2.5", "methods_and_checks": ["DFT, in supercells of 120 to 224 sites, with the screened hybrid HSE06, r²SCAN with 1/ε∞ of exact exchange (DD-r²SCAN), the middle-range hybrid HISS and plain r²SCAN. Each has its own band edges and its own curves, along the line between the two charges' minima. A small v is a vacancy. These missed their lab check: half of 16 in HSE06 were 0.12 to 2.3 eV where the measured activation energy is under 0.09, so a high one doesn't show that the real capture is slow."], "members": [{"member": "Fe_i in 4H-SiC", "note": "HSE06's, DD-r²SCAN's, HISS's and r²SCAN's rest on an extended curve.", "HSE06": 0.0, "DD-r²SCAN": 0.05, "HISS": 0.0, "r²SCAN": 0.03}, {"member": "Fe_i in monoclinic HfO₂", "note": "Its own record has further notes.", "HSE06": 0.04, "DD-r²SCAN": 0.02, "HISS": 0.03, "r²SCAN": 0.06}, {"member": "Fe_i in α-quartz SiO₂", "note": "Its own record has further notes. HSE06's and HISS's rest on an extended curve.", "HSE06": 0.08, "HISS": 0.0}], "agreement": {"margin": 0.03, "all methods": {"on_each_member's_sign": {"agree": 0, "disagree": 0, "too_close_to_tell": 3}, "on_each_pair's_order": {"agree": 0, "disagree": 0, "too_close_to_tell": 3}}, "HISS against HSE06": {"on_each_member's_sign": {"agree": 0, "disagree": 0, "too_close_to_tell": 3}, "on_each_pair's_order": {"agree": 0, "disagree": 0, "too_close_to_tell": 3}, "mean_difference": -0.03, "mean_absolute_difference_as_percent_of_the_mean_size": 75.0, "mean_absolute_difference_in_changes_between_members_as_percent_of_their_mean_size": 100.0}, "DD-r²SCAN against HSE06": {"on_each_member's_sign": {"agree": 0, "disagree": 0, "too_close_to_tell": 2}, "on_each_pair's_order": {"agree": 0, "disagree": 0, "too_close_to_tell": 1}, "mean_difference": 0.015, "mean_absolute_difference_as_percent_of_the_mean_size": null, "mean_absolute_difference_in_changes_between_members_as_percent_of_their_mean_size": 175.0}, "r²SCAN against HSE06": {"on_each_member's_sign": {"agree": 1, "disagree": 0, "too_close_to_tell": 1}, "on_each_pair's_order": {"agree": 0, "disagree": 0, "too_close_to_tell": 1}, "mean_difference": 0.025, "mean_absolute_difference_as_percent_of_the_mean_size": null, "mean_absolute_difference_in_changes_between_members_as_percent_of_their_mean_size": 25.0}}}]}